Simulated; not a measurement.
{"formula": "MgCd2ZnO4", "space_group": "Imma", "property": "point defect", "of": {"defect": "Mg on Zn's site"}, "method": {"name": "HSE06 supercell at one k-point, with the atoms held where r²SCAN left them after a search in PBEsol, and corrected for its size", "program": "VASP 6.6.1, with our DFT code for the band gap and the permittivities, and pydefect 0.10.1 for the correction", "known_error": "This sort of defect wasn't checked systematically, but donors' levels deeper than 0.1 eV were 0.3 eV from measured ones on average, and anion vacancies' 0.5 eV."}, "notes": ["Charges from +2 to −2 were calculated, in a supercell of 96 atoms whose images lie 11.0 Å apart. There, at one mean-value k-point, away from Γ, VASP relaxed 16 defect structures with PBEsol, and then, with r²SCAN, the best at each charge that the defect held. A relaxation stops, often at its first step in the second functional, once it is predicted to gain under 4 meV more in the first or 8 meV in the second, and that gain is counted. One that runs out of steps may have up to 50 meV left. The size correction (after Kumagai and Oba) uses a static permittivity of 17.7 to 18.5 by axis.", "VASP then ran HSE06 on one of the defect's structures and on the perfect cell, with the atoms held. Those are the states that were stable in r²SCAN or might become so, and the hybrid hasn't tested any other charge. The valence-band top is the perfect cell's highest level, moved by r²SCAN's step from its k-point to the true top, and the gap of 1.9 eV is HSE06's by our DFT code.", "An electron that might trap itself beside it wasn't sought. Only the nearest neighbours are listed, so longer bonds may be left out.", "The remaining notes are on the crystal's structure and ground state.", "The gap of an oxide of Zn, Cd, In or tetravalent Sn in r²SCAN is often half the real one."], "structure": {"cell": {"a": 6.327, "b": 6.345, "c": 8.975}, "sites": [["Mg", "4c", 0.25, 0.25, 0.25], ["Cd", "4a", 0, 0, 0], ["Cd", "4d", 0.25, 0.25, 0.75], ["Zn", "4b", 0, 0, 0.5], ["O", "8h", 0, 0.0206, 0.2577], ["O", "8i", 0.2314, 0.25, 0.4894]], "relaxed_in": "r²SCAN", "starting_structure": "a calculated one from the Alexandria database"}, "values": {"host_band_gap_eV": 1.92, "stable_charges": [0], "transition_levels": []}, "ground_state": {"method": "r²SCAN", "program": "our DFT code", "energy_above_hull_meV_per_atom": 77, "magnetic_order": "none"}, "notes_on_the_results": {"notes": ["The defect is neutral at every Fermi level, with no level found in the gap. No positive state was found to be stable in the gap. No negative state was found to be stable in the gap.", "Counting from the valence-band top, the study from r²SCAN's energies, in the same gap, has no level in the gap.", "At a charge of 0, it has 6 O at 2.15 Å, where Zn had 6 O at 2.17 Å."]}, "run_times": {"this_property": ["Our DFT code, r²SCAN single point (16 atoms, 4×4×4 k-mesh): 14 s on 4 vCPUs (Intel Xeon Platinum 8488C).", "Our DFT code, HSE06 single point with band energies, 2 runs (16 atoms, 75 k-points): 45 s (bands at 3 k-points) and 59 s (bands at 1 k-point) on 16 vCPUs (AMD EPYC).", "Our DFT code, r²SCAN single point with band energies (16 atoms, 5×5×5 k-mesh, bands at 4 k-points): 6 s on 16 vCPUs (AMD EPYC).", "Our DFT code, r²SCAN DFPT Γ-point phonons, permittivity and Born charges with their ground state (16 atoms, 5×5×5 k-mesh, 7×7×7 k-mesh for the density and further k-points of its own for the field's response): 96 s on 16 vCPUs (AMD EPYC).", "pydefect, finite-size charge corrections, 18 runs: 1 to 2 s each on 4 vCPUs, summing to 32 s.", "Its runs, timed or not, include those on the perfect crystal, and the semilocal search for the defect's structures."]}}